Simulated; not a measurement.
{"formula": "NH4BAsO4F", "space_group": "Cc", "property": "phonon spectrum", "method": {"name": "harmonic phonons by finite displacements in r²SCAN+rVV10", "program": "The DFT code for the forces and phonopy 4.13 for the dynamical matrices, with our own scripts for the force constants, their interpolation and the sums", "known_error": "In our tests of r²SCAN on insulators without moments, the highest optical frequency at Γ, without any longitudinal shift, was typically 1.3% from the measured one (91 crystals) and the entropy at 298 K 1.2% (62), with nine in ten within about 6 and 4%, but one soft polar mode was 30% too low. Those tests had phonopy's usual interpolation, and not this one, which hasn't been tested against measurement. It's least sure for the softest sound waves, which it can make too stiff or too soft, and so for the displacements, above all in layers, chains or molecules."}, "notes": ["The force constants are from frozen waves at 6 distinct wavevectors, on a superlattice that is at least 8 Å across.", "The LO–TO splitting is from Born charges and ε∞ found by perturbation theory with r²SCAN.", "The sums over the modes are given whether or not the crystal survives to each temperature, and leave out anharmonicity and thermal expansion.", "An instability between the calculated wavevectors could be missed, as could a weak one to a uniform strain.", "The Debye temperature is that of a Debye spectrum with the same mean frequency, and can lie far from the usual one, which rests on the sound waves.", "Wavevectors q are in the reciprocal axes of the conventional cell. After ≡ comes the shortest equivalent one.", "The remaining notes are on the crystal's structure and ground state.", "The gap in r²SCAN+rVV10 is typically 20 to 30% too narrow, by our tests."], "caution": "Some of these results are doubtful; see the notes after them.", "values": {"has_imaginary_modes": false, "highest_frequency_cm-1": 3497, "optical_frequencies_at_gamma_cm-1": [53, 53, 81, 126, 128, 144, 145, 161, 169, 187, 190, 236, 248, 258, 259, 268, 273, 292, 299, 347, 356, 387, 388, 399, 400, 406, 408, 425, 427, 453, 453, 502, 506, 574, 574, 589, 590, 806, 806, 829, 830, 893, 900, 904, 922, 928, 928, 954, 962, 1058, 1118, 1441, 1442, 1472, 1473, 1527, 1540, 1729, 1730, 1744, 1744, 3181, 3181, 3192, 3208, 3305, 3306, 3482, 3497], "frequencies_at_zone_boundary_cm-1": {"q = (0, 0, 1/2)": [36, 36, 37, 37, 55, 55, 129, 129, 142, 142, 169, 169, 187, 187, 252, 252, 261, 261, 277, 277, 297, 297, 354, 354, 388, 388, 400, 400, 407, 407, 426, 426, 453, 453, 505, 505, 574, 574, 590, 590, 806, 806, 830, 830, 900, 900, 922, 922, 928, 928, 962, 962, 1118, 1118, 1442, 1442, 1473, 1473, 1540, 1540, 1729, 1729, 1744, 1744, 3182, 3182, 3209, 3209, 3306, 3306, 3497, 3497], "q = (1/2, 1/2, 0)": [63, 78, 88, 93, 119, 127, 162, 168, 175, 186, 197, 206, 221, 223, 230, 242, 260, 265, 267, 284, 302, 311, 334, 336, 368, 371, 388, 393, 409, 413, 427, 430, 468, 470, 492, 501, 568, 575, 610, 615, 793, 800, 815, 827, 888, 890, 912, 916, 969, 972, 1030, 1034, 1062, 1070, 1445, 1463, 1472, 1489, 1508, 1512, 1720, 1730, 1737, 1749, 3175, 3182, 3196, 3221, 3316, 3329, 3480, 3480], "q = (1/2, 1/2, 1/2)": [69, 73, 87, 91, 121, 127, 166, 168, 176, 181, 196, 208, 219, 223, 230, 243, 260, 264, 267, 284, 303, 310, 334, 336, 367, 373, 386, 394, 408, 414, 426, 431, 468, 470, 492, 501, 568, 575, 610, 615, 793, 800, 815, 827, 888, 890, 912, 916, 969, 972, 1031, 1033, 1062, 1070, 1445, 1463, 1472, 1489, 1508, 1512, 1720, 1730, 1737, 1749, 3175, 3182, 3196, 3221, 3316, 3329, 3480, 3480], "q = (1, 0, 0) ≡ (0, 1, 0)": [83, 85, 90, 95, 115, 119, 137, 148, 169, 184, 196, 210, 212, 221, 235, 246, 257, 258, 284, 284, 318, 318, 342, 344, 377, 379, 403, 403, 422, 423, 429, 431, 468, 470, 496, 496, 528, 529, 607, 607, 794, 794, 834, 835, 886, 890, 951, 951, 965, 966, 1036, 1039, 1054, 1060, 1440, 1440, 1492, 1496, 1511, 1514, 1720, 1721, 1749, 1751, 3176, 3177, 3218, 3221, 3316, 3317, 3480, 3481], "q = (1, 0, 1/2) ≡ (0, 1, 1/2)": [83, 83, 92, 92, 118, 118, 142, 142, 177, 177, 200, 200, 217, 217, 242, 242, 258, 258, 284, 284, 318, 318, 342, 342, 378, 378, 403, 403, 423, 423, 430, 430, 469, 469, 496, 496, 529, 529, 607, 607, 794, 794, 835, 835, 888, 888, 951, 951, 966, 966, 1038, 1038, 1058, 1058, 1440, 1440, 1494, 1494, 1513, 1513, 1720, 1720, 1750, 1750, 3177, 3177, 3220, 3220, 3317, 3317, 3480, 3480]}, "dispersion_cm-1": {"(ζ, 0, 0)": {"ζ = 0": [0, 0, 0, 53, 53, 81, 126, 130, 144, 145, 161, 169, 187, 204, 236, 248, 259, 259, 273, 276, 299, 310, 354, 356, 387, 388, 400, 400, 406, 408, 425, 447, 453, 455, 506, 509, 574, 576, 590, 594, 806, 810, 830, 832, 894, 900, 904, 922, 928, 949, 962, 1046, 1072, 1118, 1442, 1449, 1473, 1473, 1529, 1540, 1729, 1730, 1744, 1744, 3181, 3185, 3204, 3208, 3307, 3317, 3482, 3497], "ζ = 1/2*": [75, 79, 104, 114, 120, 124, 177, 180, 182, 183, 195, 200, 217, 218, 227, 234, 258, 262, 272, 278, 308, 308, 319, 325, 374, 376, 389, 391, 404, 406, 426, 428, 470, 470, 510, 510, 563, 565, 614, 614, 785, 785, 825, 825, 888, 890, 936, 937, 968, 968, 1031, 1035, 1052, 1057, 1455, 1457, 1478, 1479, 1510, 1511, 1729, 1729, 1739, 1740, 3178, 3178, 3208, 3209, 3322, 3324, 3479, 3480], "ζ = 1": [83, 85, 90, 95, 115, 119, 137, 148, 169, 184, 196, 210, 212, 221, 235, 246, 257, 258, 284, 284, 318, 318, 342, 344, 377, 379, 403, 403, 422, 423, 429, 431, 468, 470, 496, 496, 528, 529, 607, 607, 794, 794, 834, 835, 886, 890, 951, 951, 965, 966, 1036, 1039, 1054, 1060, 1440, 1440, 1492, 1496, 1511, 1514, 1720, 1721, 1749, 1751, 3176, 3177, 3218, 3221, 3316, 3317, 3480, 3481]}, "(0, ζ, 0)": {"ζ = 0": [0, 0, 0, 53, 53, 81, 126, 128, 145, 145, 161, 170, 190, 192, 236, 251, 258, 260, 268, 280, 292, 301, 347, 367, 387, 399, 400, 406, 407, 408, 427, 443, 453, 466, 502, 508, 574, 575, 589, 591, 806, 809, 829, 831, 893, 904, 921, 928, 928, 954, 962, 1035, 1058, 1118, 1441, 1443, 1472, 1480, 1527, 1540, 1730, 1730, 1744, 1744, 3181, 3192, 3202, 3217, 3305, 3312, 3482, 3497], "ζ = 1/2*": [56, 72, 74, 84, 107, 112, 132, 147, 154, 175, 184, 187, 200, 204, 224, 242, 246, 254, 270, 276, 294, 306, 344, 361, 378, 389, 410, 417, 419, 421, 433, 441, 458, 463, 498, 499, 552, 552, 595, 600, 799, 801, 831, 833, 892, 893, 939, 939, 959, 961, 1006, 1038, 1057, 1075, 1441, 1442, 1482, 1486, 1520, 1526, 1724, 1725, 1746, 1748, 3183, 3184, 3211, 3218, 3311, 3314, 3481, 3487], "ζ = 1": [83, 85, 90, 95, 115, 119, 137, 148, 169, 184, 196, 210, 212, 221, 235, 246, 257, 258, 284, 284, 318, 318, 342, 344, 377, 379, 403, 403, 422, 423, 429, 431, 468, 470, 496, 496, 528, 529, 607, 607, 794, 794, 834, 835, 886, 890, 951, 951, 965, 966, 1036, 1039, 1054, 1060, 1440, 1440, 1492, 1496, 1511, 1514, 1720, 1721, 1749, 1751, 3176, 3177, 3218, 3221, 3316, 3317, 3480, 3481]}, "(0, 0, ζ)": {"ζ = 0": [0, 0, 0, 53, 53, 81, 126, 128, 144, 145, 161, 169, 187, 191, 248, 256, 259, 262, 273, 282, 296, 299, 353, 356, 387, 388, 400, 400, 406, 408, 425, 428, 453, 453, 505, 506, 574, 574, 589, 590, 806, 807, 830, 830, 900, 901, 922, 922, 928, 928, 961, 962, 1118, 1118, 1442, 1442, 1473, 1473, 1540, 1540, 1729, 1729, 1744, 1744, 3181, 3181, 3208, 3208, 3307, 3307, 3497, 3497], "ζ = 1/4*": [19, 19, 29, 48, 49, 74, 127, 128, 143, 143, 164, 170, 186, 190, 249, 255, 260, 262, 274, 280, 296, 298, 353, 355, 387, 388, 400, 400, 406, 408, 425, 427, 453, 453, 505, 506, 574, 574, 590, 590, 806, 807, 830, 830, 900, 901, 922, 922, 928, 928, 961, 962, 1118, 1118, 1442, 1442, 1473, 1473, 1540, 1540, 1729, 1729, 1744, 1744, 3182, 3182, 3208, 3209, 3306, 3307, 3497, 3497], "ζ = 1/2": [36, 36, 37, 37, 55, 55, 129, 129, 142, 142, 169, 169, 187, 187, 252, 252, 261, 261, 277, 277, 297, 297, 354, 354, 388, 388, 400, 400, 407, 407, 426, 426, 453, 453, 505, 505, 574, 574, 590, 590, 806, 806, 830, 830, 900, 900, 922, 922, 928, 928, 962, 962, 1118, 1118, 1442, 1442, 1473, 1473, 1540, 1540, 1729, 1729, 1744, 1744, 3182, 3182, 3209, 3209, 3306, 3306, 3497, 3497]}}, "density_of_states": {"bin_width_cm-1": 200, "percent_of_modes": [17, 21, 15, 4, 12, 5, 0, 8, 6, 0, 0, 0, 0, 0, 0, 3, 5, 3]}, "mean_frequency_cm-1": 938, "mean_frequency_by_element_cm-1": {"N": 640, "H": 1753, "B": 851, "As": 331, "O": 517, "F": 354}, "debye_temperature_of_the_mean_frequency_K": 1800, "widest_gap_cm-1": 1424, "branch_groups": [{"branches": 34, "range_cm-1": [0, 474], "kinetic_energy_percent": {"O": 36, "H": 21, "N": 14, "As": 14, "F": 13}}, {"branches": 2, "range_cm-1": [492, 514], "kinetic_energy_percent": {"O": 69, "As": 11, "F": 10}}, {"branches": 2, "range_cm-1": [528, 576], "kinetic_energy_percent": {"O": 75, "F": 15}}, {"branches": 2, "range_cm-1": [589, 616], "kinetic_energy_percent": {"O": 63, "F": 24}}, {"branches": 4, "range_cm-1": [778, 835], "kinetic_energy_percent": {"O": 73, "B": 16}}, {"branches": 10, "range_cm-1": [886, 1118], "kinetic_energy_percent": {"O": 48, "B": 41}}, {"branches": 4, "range_cm-1": [1440, 1496], "kinetic_energy_percent": {"H": 87, "N": 12}}, {"branches": 2, "range_cm-1": [1508, 1541], "kinetic_energy_percent": {"H": 87, "N": 12}}, {"branches": 4, "range_cm-1": [1720, 1751], "kinetic_energy_percent": {"H": 100}}, {"branches": 4, "range_cm-1": [3175, 3224], "kinetic_energy_percent": {"H": 94}}, {"branches": 2, "range_cm-1": [3305, 3329], "kinetic_energy_percent": {"H": 93}}, {"branches": 2, "range_cm-1": [3479, 3497], "kinetic_energy_percent": {"H": 93}}], "zero_point_energy_meV_per_atom": 174.5, "vibrational_free_energy_meV_per_atom": {"50 K": 174, "100 K": 173, "200 K": 168, "298 K": 157, "600 K": 101, "1000 K": -15}, "vibrational_entropy_J_per_K_mol_atoms": {"50 K": 0.8, "100 K": 3.0, "200 K": 7.9, "298 K": 12.3, "600 K": 22.9, "1000 K": 32.7}, "isochoric_heat_capacity_J_per_K_mol_atoms": {"50 K": 1.7, "100 K": 4.8, "200 K": 9.5, "298 K": 12.5, "600 K": 17.6, "1000 K": 20.6}, "isochoric_specific_heat_at_298_K_J_per_g_K": 0.806, "mean_on_site_force_constant_N_per_m": {"N": 1048, "H": 262, "B": 513, "As": 813, "O": 337, "F": 216}, "rms_displacement_along_one_axis_at_298_K_Å": {"N": 0.12, "H": 0.186, "B": 0.09, "As": 0.082, "O": 0.104, "F": 0.124}, "rms_displacement_along_one_axis_at_0_K_Å": {"N": 0.072, "H": 0.145, "B": 0.054, "As": 0.037, "O": 0.059, "F": 0.066}, "rms_displacement_by_axis_at_298_K_Å": {"N": {"a": 0.126, "b": 0.121, "c": 0.112}, "H": {"a": 0.193, "b": 0.182, "c": 0.182}, "B": {"a": 0.086, "b": 0.082, "c": 0.101}, "As": {"a": 0.077, "b": 0.074, "c": 0.094}, "O": {"a": 0.1, "b": 0.095, "c": 0.116}, "F": {"a": 0.129, "b": 0.131, "c": 0.112}}}, "structure": {"cell": {"a": 4.404, "b": 8.079, "c": 12.468, "beta": 90.14}, "sites": [["N", "4a", 0, 0.1487, 0], ["H", "4a", 0.013, 0.2666, 0.032], ["H", "4a", 0.198, 0.0863, 0.0164], ["H", "4a", 0.3227, 0.4144, 0.5357], ["H", "4a", 0.4634, 0.3455, 0.4193], ["B", "4a", 0.3899, 0.3399, 0.8052], ["As", "4a", 0.397, 0.0174, 0.7223], ["O", "4a", 0.0164, 0.4695, 0.0975], ["O", "4a", 0.1179, 0.1286, 0.2226], ["O", "4a", 0.1658, 0.4736, 0.8169], ["O", "4a", 0.2236, 0.1896, 0.7729], ["F", "4a", 0.0249, 0.1777, 0.4064]], "relaxed_in": "r²SCAN+rVV10", "starting_structure": "a calculated one from the Materials Project"}, "ground_state": {"method": "r²SCAN+rVV10", "program": "dft", "energy_above_hull_meV_per_atom": 20, "magnetic_order": "none"}, "notes_on_the_results": {"notes": ["For the interpolation, each force constant, apart from the dipoles' part, which is summed by Ewald's method, is shared among its pair's periodic images, with weights that fall as the seventh power of their distance, and the shares are then adjusted to meet Born and Huang's conditions of rotational invariance and zero stress. That leaves the modes at the superlattice's own wavevectors as they were calculated.", "The optical frequencies at Γ are without the shift of the longitudinal modes, which takes none above the highest.", "The zone's boundary is listed only where a wave doubles the cell. The softest mode there has 43% of its kinetic energy on As and 36% on O.", "The displacements are rough, since they rest on long waves that slide layers, chains or molecules past one another.", "The dispersion's lines are in the reciprocal axes of the conventional cell, and run from Γ up to the wave that doubles the primitive cell. A point with * is interpolated, which is least sure for the lowest branches, and can make a real mode imaginary, or an imaginary one real. At ζ = 0 the longitudinal modes have their shift for that direction. On a superlattice under 10 Å across, a low mode with * can be off by half or more, as one was in our test of HfVGe."]}, "run_times": {"this_property": ["r²SCAN+rVV10 single point, 325 runs: from 5 s (24 atoms, 64 k-points) to 39 s (48 atoms, 32 k-points) on 16 vCPUs, summing to 66 min.", "r²SCAN DFPT permittivity and Born charges with their ground state (24 atoms, 50 k-points, further k-points of its own for the field's response): 19 s on 16 vCPUs (AMD EPYC).", "phonopy, phonon spectrum and thermal properties from given force constants (24 atoms): 19 s on 4 vCPUs (AMD EPYC).", "phonopy, phonon spectrum and thermal properties from given force constants (24 atoms): 96 s on 1 vCPU (Intel Xeon).", "phonopy, phonon density of states from given force constants (24 atoms): 41 s on 1 vCPU (Intel Xeon).", "phonopy, phonon dispersion from given force constants (24 atoms): 1 s on 1 vCPU (Intel Xeon).", "Together these used 18 vCPU-hours."]}}